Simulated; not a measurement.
{"formula": "CaBiGaB2O7", "space_group": "Cmm2", "property": "piezoelectric response", "method": {"name": "r²SCAN, from the Berry phases and stresses of strained cells, the Born charges and the vibrations at Γ, at 0 K", "program": "dft", "known_error": "In our tests of r²SCAN on three crystals like wurtzite, d₃₃ was 2 to 20% from the measured one, and a soft crystal's coefficients, or those whose electrons' and atoms' parts largely cancel, can be much further off."}, "notes": ["The coefficients are the independent ones of one domain, in Voigt's notation, with x along a and y in the plane of a and b. e is for a held strain, and d for a free crystal. Both change sign in the inverted crystal.", "The values leave out spin–orbit coupling.", "The remaining notes are on the crystal's structure and ground state.", "With spin–orbit coupling a gap in r²SCAN is usually too narrow, so it needn't be nearer the real one than the gap without."], "values": {"largest_longitudinal_e_C_per_m2": 0.59, "largest_longitudinal_d_pC_per_N": 4.4, "largest_shear_d_pC_per_N": 12.8, "size_of_hydrostatic_d_pC_per_N": 0.2, "largest_longitudinal_g_mV_m_per_N": 19.4, "largest_thickness_coupling_k2_percent": 0.6, "largest_shear_thickness_coupling_k2_percent": 3.9, "largest_clamped_film_e31f_C_per_m2": 0.95, "largest_harvesting_figure_GPa": 4.0, "e_C_per_m2": {"e15": -0.88, "e24": 0.07, "e31": 0.3, "e32": -0.2, "e33": -0.13}, "d_pC_per_N": {"d15": -12.8, "d24": 1.0, "d31": 1.7, "d32": -1.1, "d33": -0.8}, "elastic_constants_GPa": {"C11": 291, "C12": 106, "C13": 96.5, "C22": 273, "C23": 86.5, "C33": 245, "C44": 72.4, "C55": 68.7, "C66": 67.0}}, "structure": {"cell": {"a": 10.483, "b": 10.482, "c": 4.794}, "sites": [["Ca", "4e", 0, 0.1622, 0], ["Bi", "4d", 0.3326, 0, 0.0084], ["Ga", "4c", 0.25, 0.25, 0.5054], ["B", "4d", 0.1311, 0, 0.4488], ["B", "4e", 0, 0.3646, 0.5611], ["O", "2a", 0, 0, 0.3476], ["O", "2b", 0, 0.5, 0.6568], ["O", "4d", 0.1448, 0, 0.7445], ["O", "4e", 0, 0.3501, 0.2695], ["O", "8f", 0.1146, 0.3068, 0.7131], ["O", "8f", 0.1923, 0.1141, 0.2986]], "relaxed_in": "r²SCAN", "starting_structure": "a calculated one from the Materials Project"}, "ground_state": {"method": "r²SCAN", "program": "dft", "energy_above_hull_meV_per_atom": 2, "magnetic_order": "none"}, "notes_on_the_results": {"notes": ["The longitudinal e is largest in size along (x, y, z) = (0.80, 0.00, 0.61), at −0.59 C/m². Of that, −0.12 comes from the electrons with the atoms held, and −0.47 from the atoms' shifts, to which the vibration at 51 cm⁻¹ (85% Bi and 12% O, by kinetic energy) gives −0.74.", "A plate's most nearly longitudinal thickness vibration has a coupling k² of up to 0.6%, with the plate's normal along (x, y, z) = (0.72, 0.00, 0.70). Along it, the static permittivity with the cell held is 23.9, and the stiffness against stretching is 252 GPa. A shear thickness vibration's k² is up to 3.9%, with the normal along a. Its motion is along (x, y, z) = (0.00, 0.00, 1.00), with an e of 0.88 C/m² in size and a stiffness at zero field of 68.7 GPa. The static permittivity along that normal is 31.5.", "In a film that its substrate holds in the plane, the transverse coefficient e₃₁,f, which is the charge on its faces for a stretch in the plane, is up to 0.95 C/m² in size, with the film's normal along (x, y, z) = (0.79, 0.00, 0.62). With that normal, e₃₁,f is +0.95 C/m² for a stretch along (x, y, z) = (−0.62, 0.00, 0.79), against +0.09 for one across that. Of the +0.95, +0.12 comes from the electrons with the atoms held, and +0.83 from the atoms' shifts, to which the vibration at 51 cm⁻¹ (85% Bi and 12% O, by kinetic energy) gives +1.06. The harvesting figure e₃₁,f²/ε is up to 4.0 GPa, with the normal along (x, y, z) = (0.73, 0.00, 0.69), where e₃₁,f is 0.93 C/m² in size and the film's relative permittivity is 24.4.", "In size, the largest longitudinal d is 4.4 pC/N, along (x, y, z) = (0.80, 0.00, 0.60). The largest voltage coefficient g of a plate with electrodes on its faces, which is d over the free crystal's permittivity, both along its normal, is 19.4 mV m/N, along (x, y, z) = (0.72, 0.00, 0.70). The largest shear coefficient of any cut is 12.8 pC/N in size, with the field along a, and the shear in a plane that contains the field. The hydrostatic coefficient, which is the polarisation that an equal pressure on all sides gives, is 0.2 pC/N in size. For a field along the polar axis, in whichever sense gives the larger result, the least of the three principal strain coefficients is −1.1 pC/N.", "The remaining notes are on the crystal's structure and ground state.", "Without spin–orbit coupling, a wide gap in r²SCAN of an oxide of Bi is typically within about 10% of the measured edge of absorption."]}, "run_times": {"this_property": ["r²SCAN DFPT Γ-point phonons, permittivity and Born charges with their ground state (24 atoms, 45 k-points, further k-points of its own for the field's response): 57 s on 16 vCPUs (AMD EPYC).", "r²SCAN single point with Berry-phase polarisation (24 atoms, 96 k-points): 34 s on 4 vCPUs (AMD EPYC).", "r²SCAN single point with Berry-phase polarisation, 6 runs (24 atoms, 96 k-points): 12 to 14 s each on 16 vCPUs (AMD EPYC), summing to 78 s.", "Together these used 38 vCPU-minutes."]}}